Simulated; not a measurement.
{"material": "amorphous Ge₃₇Te₃₀S₁₉Se₁₄", "nominal_atomic_percent": {"Ge": 37.0, "S": 19.0, "Se": 14.0, "Te": 30.0}, "how_its_cells_were_made": "A learned potential (a NEP) cooled 6 melts of about 100 atoms (starting temperature 1200 K) at 0.7 K/ps, under 0.3 GPa, and another, PET-MAD, annealed them. VASP, in r²SCAN+rVV10 without spin, then relaxed each glass's atoms and volume at 0 K. The melts were cooled under a load, which was chosen to bring six trial glasses near their measured densities. So fast a quench leaves more disorder than a real glass has, and the composition may really crystallise or unmix.", "cell": "Number 2 of 6. One cell's values scatter about the glass's.", "atoms_in_the_cell": {"Ge": 37, "S": 19, "Se": 14, "Te": 30}, "structure": {"method": "A learned potential's quench, last relaxed in r²SCAN+rVV10 by our DFT code.", "cubic_cell_side_angstrom": 14.467, "positions_angstrom": {"Ge": [[4.32, 4.84, 12.8], [6.24, 10.61, 14.11], [1.06, 4.58, 8.28], [12.37, 4.62, 10.93], [8.65, 12.11, 12.47], [6.82, 2.1, 6.77], [6.04, 2.27, 14.31], [5.05, 9.64, 5.7], [3.25, 0.67, 0.7], [9.06, 3.54, 1.99], [6.23, 9.25, 1.75], [14.23, 7.65, 7.57], [11.99, 11.09, 6.05], [7.16, 3.47, 10.97], [11.49, 8.44, 11.11], [7.98, 6.36, 7.26], [3.41, 8.16, 14.21], [10.81, 5.41, 13.63], [13.19, 11.78, 10.74], [1.78, 7.59, 6.05], [13.97, 11.02, 3.16], [8.58, 8.94, 4.88], [0.22, 0.15, 2.04], [11.73, 2.24, 4.43], [0.81, 8.47, 2.21], [12.06, 2.46, 0.72], [13.0, 0.97, 11.62], [9.0, 4.21, 4.47], [4.84, 0.96, 3.17], [0.26, 0.82, 5.44], [10.99, 12.05, 13.89], [0.62, 2.15, 8.73], [9.54, 8.76, 12.89], [8.24, 5.68, 10.88], [13.6, 3.84, 3.82], [1.31, 3.38, 11.71], [4.89, 14.12, 5.47]], "S": [[4.42, 1.11, 13.31], [4.26, 13.57, 1.86], [13.57, 5.49, 7.59], [14.15, 2.4, 1.96], [12.57, 0.27, 5.19], [14.09, 11.42, 5.36], [1.59, 10.56, 2.47], [2.39, 3.97, 13.53], [5.63, 4.48, 0.08], [3.33, 2.37, 2.1], [10.68, 3.64, 12.31], [4.95, 3.94, 10.83], [1.21, 5.22, 10.49], [10.18, 2.9, 5.91], [2.05, 1.74, 10.43], [0.64, 2.98, 5.35], [13.93, 2.69, 12.78], [1.25, 14.36, 0.09], [4.21, 7.04, 12.4]], "Se": [[12.99, 8.91, 2.69], [0.06, 13.71, 11.15], [12.48, 6.87, 12.82], [10.42, 1.49, 2.5], [7.79, 2.03, 12.75], [6.97, 1.5, 1.87], [4.53, 7.61, 1.76], [2.71, 9.76, 6.18], [7.46, 9.86, 12.12], [1.11, 7.62, 14.45], [1.12, 0.15, 7.54], [7.15, 12.75, 14.32], [6.73, 3.98, 5.24], [1.61, 14.07, 3.91]], "Te": [[8.33, 7.8, 2.39], [11.56, 13.2, 7.6], [12.45, 2.1, 9.3], [4.38, 1.6, 7.29], [12.65, 12.96, 1.95], [4.59, 10.59, 9.65], [7.67, 13.38, 10.33], [10.76, 11.85, 9.83], [5.87, 11.04, 3.61], [1.66, 6.53, 3.7], [0.7, 8.36, 9.94], [10.25, 11.11, 4.16], [3.73, 10.61, 13.43], [3.18, 5.65, 7.14], [8.37, 6.44, 13.44], [10.99, 0.17, 13.05], [8.39, 2.7, 8.81], [11.53, 5.11, 1.63], [5.85, 11.49, 7.35], [7.61, 14.46, 5.55], [5.86, 7.19, 5.5], [0.59, 10.96, 9.13], [10.46, 6.08, 9.56], [10.09, 6.54, 5.25], [6.46, 7.25, 9.73], [12.95, 10.47, 12.94], [5.0, 13.07, 10.78], [11.87, 8.8, 7.34], [9.89, 9.68, 0.88], [8.35, 8.8, 8.48]]}}, "density": {"method": "The volume that VASP's r²SCAN+rVV10 gave after the learned potential's quench.", "known_error": "It was about 4% under the measured density in 32 chalcogenide glasses and films.", "g_per_cm3": 4.51}, "thermal_conductivity": {"method": "Calculated by the harmonic theory of Allen and Feldman, in r²SCAN+rVV10 without spin, by our plane-wave PAW DFT code. That relaxed the cell's atoms again at its volume, to 0.003 eV/Å, and found its force constants by perturbation theory, at 300 eV and Γ. They were interpolated to 4×4×4 wavevectors. The long-ranged forces of the Born charges are left out in this cell, and the levels there are smeared by 0.05 eV. A mode's diffusivity sums its couplings to the others by the heat flux, and we gave that sum's delta function a Gaussian's standard deviation of 0.43 meV, which is four spacings of the lower half of the modes. The modes have Bose–Einstein statistics, and the structure is frozen at every temperature. Anharmonicity, the long free paths of sound waves, any electrons' heat and a film's interfaces are left out.", "known_error": "It usually reads low, and it failed its check on changes. For about 35 chalcogenide glasses and films at room temperature, it gave a median of about 0.75 of the measured value, and 0.6 to 1.15 for eight in ten. Most bulk selenides read about 0.7, as did Ge₂Sb₂Te₅, the best-measured film, while one laboratory's films and two Te-rich glasses mostly read high. It followed the changes among bulk Ge–Ga–Se glasses, but among like tellurides it did worse than assuming none. Other temperatures are unchecked, and many such glasses soften or crystallise below 600 K.", "at_300_k_w_per_m_k": 0.142, "along_x_y_and_z_at_300_k_w_per_m_k": [0.137, 0.138, 0.152], "by_temperature_w_per_m_k": {"100 K": 0.131, "150 K": 0.137, "200 K": 0.14, "250 K": 0.142, "300 K": 0.142, "400 K": 0.143, "500 K": 0.144, "600 K": 0.144}, "notes_on_the_results": {"cautions": ["Its response to a field was very uneven, or off by over 10% by the program's estimate, so it was run again without the field."]}}, "run_times": ["r²SCAN+rVV10 relaxation, perturbation theory with a field and Allen–Feldman sums in our DFT code (100 atoms): 1,064 s on 16 vCPUs (AMD EPYC).", "r²SCAN+rVV10 relaxation, perturbation theory and Allen–Feldman sums in our DFT code (100 atoms): 887 s on 16 vCPUs (AMD EPYC)."]}